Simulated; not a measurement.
{"formula": "Ba3TmRu2O9", "space_group": "P6_3/mmc", "property": "magnetic ordering temperature, exchange couplings and magnons", "method": {"name": "r²SCAN fit to collinear orders' energies, with a classical Monte Carlo", "program": "Our DFT code and UppASD 6.0.2", "known_error": "On insulators in our tests, it came within a quarter of the measured ordering temperature for 8 of 17, and was mostly too high."}, "notes": ["The couplings are from the energies of collinear orders, with the relaxed crystal held. 9 runs were made, in cells of up to 60 atoms. The k-meshes have 30 to 50 points.", "The Curie–Weiss temperature is much rougher than an ordering temperature, and can have the wrong sign where couplings compete.", "With the same couplings, quantum spins S would have mean-field and Curie–Weiss temperatures (S + 1)/S times as large as these classical ones.", "The remaining notes are on the crystal's structure and ground state.", "Tm is calculated as trivalent, with its 4f electrons held in the core, so their moment and levels are left out. Its PAW file is pslibrary's, regenerated with an added f projector that was set by agreement with VASP.", "Tm's empty 4f level may really lie below the conduction band, and narrow the gap.", "r²SCAN can choose the wrong magnetic order, or give one to a crystal that really has none."], "caution": "Some of these results are doubtful; see the notes after them.", "values": {"neel_temperature_without_4f_moments_K": null}, "structure": {"cell": {"a": 5.886, "c": 14.348}, "sites": [["Ba", "2b", 0, 0, 0.25], ["Ba", "4f", "1/3", "2/3", 0.096], ["Tm", "2a", 0, 0, 0], ["Ru", "4f", "1/3", "2/3", 0.6609], ["O", "6h", 0.5111, 0.0222, 0.25], ["O", "12k", 0.1746, 0.3492, 0.5872]], "relaxed_in": "r²SCAN", "starting_structure": "a measured one from the Crystallography Open Database"}, "ground_state": {"method": "r²SCAN", "program": "our DFT code", "energy_above_hull_meV_per_atom": 0, "magnetic_order_without_4f_moments": "antiferromagnetic"}, "notes_on_the_results": {"notes": ["The fit is too poor for any of the figures below to be given as a value. Such a misfit comes from couplings of more than two spins, from orbitals that are filled differently in different orders, or from longer couplings than could be fitted.", "They are fitted to E = −Σ J e·e over pairs of unit vectors, so a positive J favours parallel spins. There are 4 couplings, out to 6.4 Å, which take in those of longer bonds. Of the couplings, 3 are too small to tell from none, and taken as none. The fit misses the energies by 14 meV per spin, where those energies span 130 meV per spin. The spins are Ru 2.5 μB, by the orders' net moments. The 4f spins of Tm are left out, since those electrons are held in the core. So these results are for the other spins alone. In the real crystal the 4f spins couple to those, which can change the order, its temperature and its magnons, most where the other spins' own couplings are weak.", "The chief couplings in meV, each with the first atom's number of such neighbours: Ru–Ru +97.4 (1 at 2.56 Å).", "All of one atom's couplings add up to: Ru +97.4 meV.", "In the model this order is stable against every small turn, so no spiral, canting or other order lies lower.", "In a classical Monte Carlo (UppASD) it is disordered even at a twenty-fifth of the 377 K of mean field, so no ordering temperature or magnons are given. Its couplings of over a twentieth of the strongest join the spins only into small groups. The Curie–Weiss temperature is +377 K for these classical spins.", "The remaining notes are on the crystal's structure and ground state.", "Without a U, the gap in r²SCAN of a compound with moments on an open d shell can be several times too narrow.", "The ground state leaves out spin–orbit coupling, which is strong on Ru, and can change or remove the moments, and with them the order and any gap."]}, "run_times": {"this_property": ["Our DFT code, r²SCAN single point, 3 runs (30 atoms, 50 k-points, spin-polarised): 38 to 58 s each on 4 vCPUs (AMD EPYC), summing to 2.5 min.", "Our DFT code, r²SCAN single point, 6 runs (spin-polarised): from 12 s (30 atoms, 50 k-points) to 56 s (60 atoms, 30 k-points) on 16 vCPUs (AMD EPYC), summing to 3.9 min.", "UppASD, classical Heisenberg Monte Carlo temperature scan with the model's ground state and spin waves (4 spins and 2 couplings per cell, supercells of some thousands of spins): 6 s on 16 vCPUs (Intel Xeon).", "Together these used 74 vCPU-minutes."]}}